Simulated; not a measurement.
{"formula": "CaMnO2", "space_group": "P2_1/m", "property": "orbital make-up of the electronic states", "method": {"name": "r²SCAN+U (U = 1.7 eV on Mn), with Löwdin's projections of the states", "program": "our DFT code", "known_error": "In our tests on eleven compounds of Cr to Ni, VASP's U, which acts on other orbitals than our DFT code's, gave the d states 1 to 9 points more of the valence edge, in one made the lowest empty state another band's, and moved the d states' centre up by up to 0.4 eV and the anion's p down by up to 0.6 in the five where those were compared, while another choice of orbitals often changes a share by 10 to 60% of itself."}, "notes": ["Our DFT code projects the states on free atoms' orbitals, made orthogonal by Löwdin's method, and our own script averages over energy, so counts and shares are approximate.", "A shell's centre is the mean energy of the middle 80% of its filled states, over all its element's atoms, and its marks are the means around their 10% and 90% points. Its count includes its share of the bonds, so a formally empty shell has one too.", "What a shell has below the lowest energy that is counted, as in the 2s bands of N, O and F, is left out, so its count can be short.", "Energies are from the valence-band top, and states are counted down to −12 eV. A shell may have gaps between its marks, so its centre is a mean and needn't be a level. Weight in a distant band can pull a mark far out, and the centre too.", "The U lowers the filled states of the shell that it acts on and raises the empty ones, so these figures depend on its size.", "The shares of the highest filled and the lowest empty state are means over any states that are degenerate with them. Those within 0.3 eV can differ, since a flatter band nearby can outweigh that state.", "The empty d shell of Ca is projected on for the shares, and not for the counts.", "The d shell of Ca is wide enough to take in part of the neighbours' states, so its weight in the filled states can be too high.", "The remaining notes are on the crystal's structure and ground state.", "In our tests on oxides of divalent Mn or Ni, the gap in r²SCAN with a U was mostly too narrow, by up to 1.8 eV.", "r²SCAN+U can choose the wrong magnetic order, or give one to a crystal that really has none."], "caution": "Some of these results are doubtful; see the notes after them.", "structure": {"cell": {"a": 7.972, "b": 3.284, "c": 8.003, "beta": 109.94}, "sites": [["Ca", "2e", 0.0648, 0.25, 0.1868], ["Ca", "2e", 0.8017, 0.25, 0.4297], ["Mn", "2e", 0.3197, 0.25, 0.9443], ["Mn", "2e", 0.5633, 0.25, 0.6886], ["O", "2e", 0.0678, 0.25, 0.6932], ["O", "2e", 0.3255, 0.25, 0.4388], ["O", "2e", 0.5536, 0.25, 0.1794], ["O", "2e", 0.8005, 0.25, 0.936]], "relaxed_in": "r²SCAN+U (U = 1.7 eV on Mn)", "starting_structure": "a calculated one from the Materials Project"}, "values": {"filled_shells": {"Mn 3d": {"electrons_per_atom": 5.2, "centre_eV": -2.65, "lower_mark_eV": -4.5, "upper_mark_eV": -0.4}, "O 2p": {"electrons_per_atom": 5.3, "centre_eV": -3.01, "lower_mark_eV": -4.6, "upper_mark_eV": -1.1}}, "shares_within_0.3_eV_of_the_valence_band_top_percent": {"O 2p": 48, "Mn 3d": 46, "Ca 3d": 2, "the rest": 4}, "shares_within_0.3_eV_of_the_conduction_band_bottom_percent": {"Mn 3d": 5, "O 2p": 5, "Ca 3d": 3, "the rest": 87}, "shares_of_the_highest_filled_state_percent": {"O 2p": 55, "Mn 3d": 42, "Ca 3d": 1, "the rest": 2}, "shares_of_the_lowest_empty_state_percent": {"Mn 3d": 3, "Ca 3d": 2, "O 2p": 2, "the rest": 92}}, "ground_state": {"method": "r²SCAN+U", "program": "our DFT code", "energy_above_hull_meV_per_atom": 23, "magnetic_order": "antiferromagnetic"}, "notes_on_the_results": {"notes": ["The rest of the states lies in shells that aren't named, such as most elements' outer s, or in no orbital, as between the atoms. At the conduction-band bottom it is so large that the named shells are a poor description. Most metals' empty p shells aren't projected on, so their neighbours' counts and shares take in part of that weight.", "The remaining notes are on the crystal's structure and ground state.", "In its magnetic order, a distortion shifts atoms by up to 0.03 Å, which is averaged out in the structure that is given."]}, "run_times": {"this_property": ["Our DFT code, r²SCAN+U single point with density of states, 2 runs (32 atoms, 4×4×4 k-mesh, 576-point k-mesh for the density of states, spin-polarised): 3.0 to 3.2 min each on 16 vCPUs (AMD EPYC).", "Of these, the runs added for the analysis of the shells (methods run: r²SCAN+U) used 51 vCPU-minutes.", "Of these, the runs added for the analysis of the band edges (methods run: r²SCAN+U) used 48 vCPU-minutes.", "A calculation may also rest on runs that weren't added for it."]}}